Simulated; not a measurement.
{"formula": "C35H33NO4S", "space_group": "P1", "property": "spin–orbit splittings at the band edges", "method": {"name": "r²SCAN with spin–orbit coupling", "program": "dft", "known_error": "In our tests on 11 semiconductors with no atom heavier than tellurium, r²SCAN's split-off energies were typically 5% under the measured ones (in Carrier and Wei, arXiv:cond-mat/0403409), while its gaps are usually too narrow, and its spin splittings have had only one test against measurement (Sakano et al., arXiv:1205.3005)."}, "notes": ["The bands, and so the gap, were made self-consistent with spin–orbit coupling, with no atom moved.", "Coordinates of k are in the reciprocal axes of the conventional cell.", "The remaining notes are on the crystal's structure and ground state.", "In a crystal of molecules, the gap in r²SCAN+rVV10 was typically 35 to 45% narrower than by G₀W₀ in our tests."], "structure": {"cell": {"a": 8.299, "b": 9.986, "c": 10.176, "alpha": 93.6, "beta": 110.78, "gamma": 114.52}, "sites": [["C", "1a", 0, 0, 0], ["C", "1a", -0.0029, 0.7297, 0.3027], ["C", "1a", -0.0175, 0.5089, 0.727], ["C", "1a", 0.0145, 0.7778, 0.5519], ["C", "1a", 0.0342, 0.9246, 0.772], ["C", "1a", 0.0709, 0.4638, 0.9663], ["C", "1a", 0.1789, 0.5861, 0.7519], ["C", "1a", 0.2223, 0.9161, 0.8528], ["C", "1a", 0.2232, 0.8065, 0.627], ["C", "1a", 0.2242, 0.3817, 0.3281], ["C", "1a", 0.2399, 0.6589, 0.6415], ["C", "1a", 0.2665, 0.5376, 0.9914], ["C", "1a", 0.2887, 0.329, 0.5771], ["C", "1a", 0.2947, 0.3068, 0.4422], ["C", "1a", 0.3195, 0.5983, 0.8849], ["C", "1a", 0.3567, 0.2598, 0.6822], ["C", "1a", 0.3725, 0.2135, 0.4153], ["C", "1a", 0.4342, 0.1678, 0.6526], ["C", "1a", 0.444, 0.1454, 0.5197], ["C", "1a", 0.4346, 0.9124, 0.2337], ["C", "1a", 0.4804, 0.828, 0.33], ["C", "1a", 0.5783, 0.0538, 0.2418], ["C", "1a", 0.6503, 0.4613, 0.211], ["C", "1a", 0.6727, 0.8824, 0.4324], ["C", "1a", 0.7193, 0.7918, 0.5356], ["C", "1a", 0.7374, 0.5057, 0.1161], ["C", "1a", 0.7371, 0.5502, 0.3518], ["C", "1a", 0.7687, 0.1098, 0.3457], ["C", "1a", 0.8169, 0.0232, 0.4388], ["C", "1a", 0.8773, 0.9752, 0.0835], ["C", "1a", 0.9119, 0.8831, 0.8595], ["C", "1a", 0.9105, 0.6406, 0.1626], ["C", "1a", 0.9123, 0.6857, 0.4], ["C", "1a", 0.9291, 0.8286, 0.6178], ["C", "1a", 0.9294, 0.4497, 0.8337], ["H", "1a", 0.0273, 0.416, 0.0482], ["H", "1a", 0.0707, 0.0429, 0.7672], ["H", "1a", 0.1308, 0.8356, 0.3367], ["H", "1a", 0.1309, 0.4242, 0.3479], ["H", "1a", 0.1513, 0.581, 0.5336], ["H", "1a", 0.146, 0.3035, 0.2209], ["H", "1a", 0.1865, 0.8096, 0.8868], ["H", "1a", 0.2291, 0.4006, 0.6008], ["H", "1a", 0.2955, 0.853, 0.5569], ["H", "1a", 0.3174, 1.0096, 0.9487], ["H", "1a", 0.2867, 0.8687, 0.1521], ["H", "1a", 0.3485, 0.4794, 0.3265], ["H", "1a", 0.3509, 0.2785, 0.7863], ["H", "1a", 0.3784, 0.5482, 0.0936], ["H", "1a", 0.3761, 0.194, 0.3106], ["H", "1a", 0.391, 0.6865, 0.6672], ["H", "1a", 0.3693, 0.719, 0.3268], ["H", "1a", 0.4724, 0.6562, 0.9046], ["H", "1a", 0.5099, 0.0772, 0.5], ["H", "1a", 0.5139, 0.3571, 0.1748], ["H", "1a", 0.5429, 0.1204, 0.167], ["H", "1a", 0.6701, 0.5135, 0.4258], ["H", "1a", 0.6719, 0.4345, 0.0078], ["H", "1a", 0.7661, 0.8705, 0.7992], ["H", "1a", 0.7932, 0.037, 0.049], ["H", "1a", 0.7741, 0.8561, 0.0627], ["H", "1a", 0.7768, 0.3918, 0.8131], ["H", "1a", 0.8798, 0.2202, 0.3524], ["H", "1a", 0.8876, 0.7723, 0.8835], ["H", "1a", 0.8703, 0.4955, 0.6237], ["H", "1a", 0.9662, 0.0654, 0.5173], ["H", "1a", 0.9696, 0.022, 0.1993], ["H", "1a", 0.9791, 0.675, 0.0889], ["O", "1a", 0.1591, 0.1117, 0.0421], ["O", "1a", 0.5958, 0.1691, 0.9252], ["O", "1a", 0.5918, 0.6896, 0.5563], ["O", "1a", 0.6407, 0.0308, 0.739], ["N", "1a", 0.3306, 0.9189, 0.7664], ["S", "1a", 0.5191, 0.0755, 0.7821]], "relaxed_in": "r²SCAN+rVV10", "starting_structure": "a measured one from the Crystallography Open Database"}, "values": {"r²SCAN_gap_without_the_coupling_eV": 2.95, "r²SCAN_gap_with_the_coupling_eV": 2.95, "valence_top_at": "zone-boundary point k = (0.5, −0.5, 0)", "conduction_bottom_at": "zone-boundary point k = (0, 0.5, 0)", "valence_spin_splitting_meV": 0, "valence_spin_splitting_coefficient_α_eV_Å": "under 0.05", "conduction_spin_splitting_meV": 0, "conduction_spin_splitting_coefficient_α_eV_Å": "under 0.05"}, "ground_state": {"method": "r²SCAN+rVV10", "program": "dft", "energy_above_hull_meV_per_atom": 189, "magnetic_order": "none"}, "notes_on_the_results": {"notes": ["Without the coupling, neither edge is a threefold level that lies clear of the other bands, so no split-off energy is given.", "Spins at the valence edge: the band's two branches lie within 1 meV of each other. Near the zone-boundary point k = (0.5, −0.5, 0) they have no splitting that is linear in k, or one with a coefficient under 0.05 eV Å.", "Spins at the conduction edge: the band's two branches lie within 1 meV of each other. Near the zone-boundary point k = (0, 0.5, 0) they have no splitting that is linear in k, or one with a coefficient under 0.05 eV Å."]}, "run_times": {"this_property": ["r²SCAN single point, 2 runs (74 atoms): 20 s (18 k-points) and 70 s (72 k-points) on 16 vCPUs (Intel Xeon).", "r²SCAN single point with band energies, 3 runs (74 atoms, 18 k-points): from 39 s (bands at 30 k-points) to 78 s (bands at 70 k-points) on 16 vCPUs (Intel Xeon), summing to 2.8 min.", "r²SCAN+SOC single point with band energies (74 atoms, 18 k-points, with a search for the band edges over many further k-points): 4.2 min on 16 vCPUs (Intel Xeon).", "Together these used 2.3 vCPU-hours."]}}